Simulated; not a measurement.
{"formula": "LaNi", "space_group": "Cmcm", "property": "relaxed structure and ground state", "method": {"name": "PBEsol", "program": "VASP 6.6.1", "in_general": "The crystal is relaxed with density functional theory in VASP, a plane-wave PAW code, using PBEsol, a GGA functional, with spin. DFT starts from a learned potential's guess (PET-MAD or PET-OMat) where that lies near the starting structure, and from the starting structure too where the guess goes far. A few collinear magnetic orders are tried wherever a moment survives, and the relaxation keeps the starting symmetry unless such an order lowers it. All this is at 0 K, for perfectly ordered crystals, without zero-point energy, spin–orbit coupling, a Hubbard U or long-range dispersion forces. VASP gives the energies, forces and stresses, and our own optimiser moves the atoms and the cell, with the stress corrected for the finite cutoff."}, "values": {"volume_Å3_per_atom": 21.68, "density_g_per_cm3": 7.57, "formation_energy_eV_per_atom": -0.291, "band_gap_eV": 0.0, "magnetic_order": "none"}, "structure": {"cell": {"a": 3.788, "b": 10.661, "c": 4.296}, "sites": [["La", "4c", 0, 0.1347, 0.25], ["Ni", "4c", 0, 0.4258, 0.25]], "relaxed_in": "PBEsol", "starting_structure": "a calculated one from the Materials Project", "before_relaxation": {"space_group": "Cmcm", "cell": {"a": 3.81, "b": 10.904, "c": 4.363}, "sites": [["La", "4c", 0, 0.1335, 0.25], ["Ni", "4c", 0, 0.4272, 0.25]]}}, "notes_on_the_results": {"notes": ["Relaxed LaNi: space group Cmcm, 4 atoms in the primitive cell, 21.68 Å³ per atom, 7.57 g/cm³", "Neighbours: La has 7 Ni (2 at 2.92, 4 at 2.94 and 1 at 3.10 Å) and 8 La (2 at 3.59, 4 at 3.77 and 2 at 3.79 Å). Ni has 2 Ni at 2.67 Å and 7 La (2 at 2.92, 4 at 2.94 and 1 at 3.10 Å).", "Formation energy: −0.291 eV per atom, from double hcp La (space group P6_3/mmc) and ferromagnetic fcc Ni (space group Fm-3m).", "Magnetism: no moments. No lower state came from starting with parallel or opposed spins.", "Band gap (PBEsol): none, so it is a metal. The density of states at the Fermi level, averaged over about 0.1 eV, is 0.79 per eV per atom."]}, "run_times": {"this_calculation": ["VASP, PBEsol single point, 9 runs (light settings): from 25 s (4 atoms, 288 k-points) to 4.8 min (8 atoms, 144 k-points, spin-polarised) on 16 vCPUs, summing to 13 min.", "The learned potential PET-OMat, finite-difference Hessian to precondition DFT's relaxation, 2 runs (4 atoms): 9 to 12 s each on 4 vCPUs (AMD EPYC).", "VASP, PBEsol relaxation, 2 runs (4 atoms): 2.7 min (216 k-points, 6 steps) and 4.0 min (1,200 k-points, 4 steps) on 16 vCPUs (Intel Xeon).", "VASP, PBEsol single point with band energies (4 atoms, 540 k-points, bands at 238 k-points): 2.9 min on 16 vCPUs (AMD EPYC).", "Together these used 6.0 vCPU-hours."]}}